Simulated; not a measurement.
{"formula": "Ba3UN4", "space_group": "Fmm2", "property": "phonon spectrum", "method": {"name": "harmonic phonons by finite displacements in r²SCAN", "program": "Our DFT code for the forces and phonopy 4.13 for the interpolation, with our own scripts for the force constants and sums", "known_error": "In our tests of r²SCAN, 11 of 136 crystals with a measured structure had an imaginary mode, and in 7 crystals whose lowest mode was at 20i to 73i cm⁻¹, VASP's lay within 9 cm⁻¹ of it."}, "notes": ["The LO–TO splitting is from Born charges and ε∞ found by perturbation theory in our DFT code with r²SCAN.", "The optical frequencies at Γ are without the shift of the longitudinal modes.", "The zone's boundary is listed only where a wave doubles the cell.", "A negative frequency is an imaginary one.", "Wavevectors q are in the reciprocal axes of the conventional cell.", "The vibrations are calculated without spin–orbit coupling, which can shift them with such heavy atoms.", "The remaining notes are on the crystal's structure and ground state.", "In our tests against measurement, r²SCAN bound U₂N₃ too strongly, by 0.12 to 0.15 eV per atom, though it had UN's formation energy right.", "With spin–orbit coupling a gap in r²SCAN is usually too narrow, so it needn't be nearer the real one than the gap without."], "caution": "Some of these results are doubtful; see the notes after them.", "values": {"has_imaginary_modes": null, "highest_frequency_cm-1": 665, "optical_frequencies_at_gamma_cm-1": [27, 89, 95, 109, 113, 117, 120, 123, 147, 181, 212, 230, 252, 293, 297, 329, 355, 389, 405, 523, 648], "highest_longitudinal_frequency_at_gamma_cm-1": 657, "frequencies_at_zone_boundary_cm-1": {"q = (0, 0, 1)": [-2, 37, 69, 71, 72, 76, 89, 110, 117, 136, 139, 147, 223, 230, 249, 318, 333, 344, 381, 391, 434, 436, 501, 665], "q = (1, 0, 0)": [14, 56, 62, 72, 75, 82, 96, 111, 112, 124, 148, 154, 224, 226, 259, 293, 330, 358, 366, 418, 422, 443, 509, 664], "q = (1/2, 1/2, 1/2)": [25, 46, 59, 76, 85, 96, 103, 110, 114, 122, 136, 138, 199, 232, 243, 293, 298, 336, 358, 374, 383, 459, 558, 658], "q = (0, 1, 0)": [46, 57, 59, 67, 70, 77, 88, 104, 113, 121, 139, 141, 186, 207, 219, 239, 296, 300, 308, 379, 416, 439, 625, 654]}, "dispersion_cm-1": {"(ζ, 0, 0)": {"ζ = 0": [0, 0, 0, 27, 90, 95, 109, 113, 117, 123, 135, 147, 189, 212, 231, 252, 293, 329, 334, 355, 405, 523, 537, 648], "ζ = 1/12*": [-7, 9, 15, 26, 91, 94, 108, 113, 117, 123, 135, 146, 192, 213, 231, 251, 293, 328, 335, 357, 404, 522, 536, 648], "ζ = 1/4*": [10, 20, 27, 39, 92, 96, 105, 108, 120, 122, 136, 146, 206, 228, 237, 248, 296, 323, 340, 370, 398, 520, 528, 650], "ζ = 1/2*": [11, 29, 54, 72, 88, 91, 95, 100, 118, 123, 143, 146, 219, 237, 250, 273, 317, 323, 353, 386, 394, 504, 515, 656], "ζ = 3/4*": [11, 46, 75, 79, 81, 81, 84, 101, 119, 123, 147, 151, 225, 228, 257, 290, 327, 352, 363, 392, 414, 470, 510, 661], "ζ = 1": [14, 56, 62, 72, 75, 82, 96, 111, 112, 124, 148, 154, 224, 226, 259, 293, 330, 358, 366, 418, 422, 443, 509, 664]}, "(0, ζ, 0)": {"ζ = 0": [0, 0, 0, 59, 89, 95, 109, 113, 117, 120, 123, 165, 181, 212, 237, 252, 293, 297, 355, 356, 389, 405, 648, 657], "ζ = 1/4*": [16, 18, 30, 59, 88, 93, 103, 106, 110, 128, 129, 161, 182, 211, 239, 250, 292, 296, 345, 359, 394, 410, 646, 656], "ζ = 1/2*": [32, 36, 46, 67, 84, 91, 91, 97, 108, 134, 135, 150, 184, 209, 241, 241, 293, 297, 328, 367, 404, 422, 638, 655], "ζ = 3/4*": [47, 48, 50, 72, 77, 80, 90, 99, 105, 133, 138, 141, 186, 207, 227, 240, 295, 299, 313, 375, 413, 434, 629, 654], "ζ = 1": [46, 57, 59, 67, 70, 77, 88, 104, 113, 121, 139, 141, 186, 207, 219, 239, 296, 300, 308, 379, 416, 439, 625, 654]}, "(0, 0, ζ)": {"ζ = 0": [0, 0, 0, 27, 89, 95, 109, 113, 117, 120, 145, 147, 181, 216, 231, 252, 297, 329, 336, 355, 389, 511, 523, 650], "ζ = 1/4*": [-21, 10, 37, 39, 86, 100, 102, 111, 117, 128, 141, 145, 189, 231, 242, 251, 297, 330, 339, 369, 388, 500, 520, 651], "ζ = 5/12*": [-23, 18, 51, 58, 82, 95, 102, 105, 120, 134, 136, 143, 200, 231, 251, 279, 299, 332, 344, 388, 388, 483, 516, 653], "ζ = 1/2": [5, 26, 51, 64, 80, 90, 97, 106, 120, 136, 136, 141, 202, 232, 249, 291, 308, 330, 349, 390, 398, 480, 512, 658], "ζ = 3/4*": [-12, 32, 72, 74, 77, 80, 81, 113, 117, 134, 139, 144, 219, 231, 250, 311, 333, 340, 362, 391, 424, 448, 505, 662], "ζ = 1": [-2, 37, 69, 71, 72, 76, 89, 110, 117, 136, 139, 147, 223, 230, 249, 318, 333, 344, 381, 391, 434, 436, 501, 665]}}, "density_of_states": {"bin_width_cm-1": 40, "percent_of_modes": [5, 13, 19, 13, 1, 8, 5, 7, 7, 6, 4, 2, 1, 2, 1, 0, 4], "percent_imaginary": 0.2}, "mean_frequency_cm-1": null, "zero_point_energy_meV_per_atom": null, "vibrational_entropy_J_per_K_mol_atoms": null, "isochoric_heat_capacity_J_per_K_mol_atoms": null}, "structure": {"cell": {"a": 7.815, "b": 11.07, "c": 7.71}, "sites": [["Ba", "4a", 0, 0, 0], ["Ba", "8b", 0.25, 0.25, 0.2463], ["U", "4a", 0, 0, 0.5157], ["N", "8c", 0, 0.1817, 0.4914], ["N", "8d", 0.2028, 0, 0.6999]], "relaxed_in": "r²SCAN", "starting_structure": "a calculated one, made by putting other elements into a structure from the Materials Project or the Crystallography Open Database and relaxing it with the learned potential PET-OMat"}, "ground_state": {"method": "r²SCAN", "program": "our DFT code", "energy_above_hull_meV_per_atom": 0, "magnetic_order": "none"}, "notes_on_the_results": {"notes": ["The force constants are from frozen waves at 5 distinct wavevectors, on a superlattice that is at least 10 Å across. One more wave was calculated, where the interpolation was imaginary. One further wave was calculated apart, and the interpolation doesn't use it.", "It isn't settled whether any mode is imaginary. The lowest calculated mode is 2i cm⁻¹ at the zone-boundary point q = (0, 0, 1). That mode's stiffness is within the calculation's noise of zero. It has 90% of its kinetic energy on Ba, and moves the atoms mostly along b. Ba moves furthest.", "The sums over the modes don't count as values, since they need every mode to be real, which is in doubt. With every imaginary mode, which is 0.2% of all, taken as a real one of the same size, the sums over the zone give a mean frequency of 229 cm⁻¹, a zero-point energy of 42.5 meV per atom, and at 298 K an entropy of 32.2 and a heat capacity of 21.8 J/(K·mol of atoms). The lowest gap in the spectrum runs from 165 to 181 cm⁻¹.", "The dispersion's lines are in the reciprocal axes of the conventional cell, and run from Γ up to the wave that doubles the primitive cell. A point with * is interpolated, which is least sure for the lowest branches, and can make a real mode imaginary. At ζ = 0 the longitudinal modes have their shift for that direction. A mode with * that lies below the lowest calculated one may be the interpolation's own error. Here the interpolation may well make the lowest modes too soft.", "The remaining notes are on the crystal's structure and ground state.", "At its size, the gap in r²SCAN is typically 20 to 40% too narrow, by our tests, and can be under half the real one."]}, "run_times": {"this_property": ["Our DFT code, r²SCAN single point, 3 runs (8 atoms): from 40 s (432 k-points) to 70 s (320 k-points) on 4 vCPUs (Intel Xeon), summing to 2.6 min.", "Our DFT code, r²SCAN single point, 83 runs: from 16 s (8 atoms, 360 k-points) to 4.3 min (64 atoms, 40 k-points) on 16 vCPUs (Intel Xeon), summing to 88 min.", "Our DFT code, r²SCAN DFPT permittivity and Born charges with their ground state (8 atoms, 128 k-points, 128-point k-mesh for the field's response in a reduced basis, 576-point k-mesh for the sum of the electric susceptibility): 2.0 min on 16 vCPUs (Intel Xeon).", "phonopy, phonon spectrum and thermal properties from given force constants (8 atoms): 3 s on 4 vCPUs (AMD EPYC).", "phonopy, phonon density of states from given force constants (8 atoms): 3 s on 4 vCPUs (AMD EPYC).", "phonopy, phonon dispersion from given force constants (8 atoms): 2 s on 4 vCPUs (AMD EPYC).", "Together these used 24 vCPU-hours."]}}